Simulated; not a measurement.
{"formula": "NbV4Fe5", "space_group": "P4/mmm", "property": "plasma frequency and Fermi velocity", "method": {"name": "r²SCAN", "program": "The DFT code and BoltzTraP2 26.3.1", "known_error": "In our tests on 28 metals, its plasma frequencies missed the measured ones by 13% in the median and were mostly too high, most of all in the magnets Fe and FeSn, at 1.7 and 2.6 times the measured."}, "notes": ["BoltzTraP2 interpolated the bands from 2604 irreducible k-points. The sums over the Fermi surface are at 300 K, without spin–orbit coupling. The plasma frequency is Drude's, unscreened. All electrons are taken to have one mean free path λ, which isn't calculated. Correlations that make electrons heavier are left out.", "These are the figures of the magnetic order that is given, and can change much with that order.", "The remaining notes are on the crystal's structure and ground state.", "r²SCAN puts the magnetic metals Cr, Fe and Co too low in energy beside many of their compounds, so one that has been made can seem unstable, most of all where that element is among its competing phases.", "r²SCAN can give a metal moments that are too large, or that the real one lacks, and can choose the wrong order."], "values": {"plasma_frequency_eV": 4.17, "rms_fermi_velocity_1e5_m_per_s": 3.29, "resistivity_times_mean_free_path_1e-16_ohm_m2": 10.2, "lowest_plasma_frequency_eV": 2.89, "highest_plasma_frequency_eV": 4.68, "resistivity_times_mean_free_path_along_best_axis_1e-16_ohm_m2": 8.37, "resistivity_times_mean_free_path_along_worst_axis_1e-16_ohm_m2": 17.8, "spin_polarisation_of_current_percent": 44}, "structure": {"cell": {"a": 2.941, "c": 15.07}, "sites": [["Nb", "1a", 0, 0, 0], ["V", "2g", 0, 0, 0.2068], ["V", "2g", 0, 0, 0.4023], ["Fe", "1d", 0.5, 0.5, 0.5], ["Fe", "2h", 0.5, 0.5, 0.1154], ["Fe", "2h", 0.5, 0.5, 0.3056]], "relaxed_in": "r²SCAN", "starting_structure": "a calculated one from the Alexandria database"}, "ground_state": {"method": "r²SCAN", "program": "dft", "energy_above_hull_meV_per_atom": 79, "magnetic_order": "ferrimagnetic"}, "notes_on_the_results": {"notes": ["The plasma frequency is 4.68 eV in the ab plane and 2.89 along c, with a root mean square of 4.17.", "The resistivity times λ is 8.37 × 10⁻¹⁶ Ω m² in the ab plane and 17.8 along c, with a harmonic mean of 10.2.", "The mean plasma frequency is 3.53 eV for the majority spin and 2.21 eV for the minority spin, which add in squares. In these sums the two spins have 0.47 and 0.33 states per eV and atom, with root-mean-square velocities of 3.64 and 2.73 × 10⁵ m/s. With one relaxation time, the current's spin polarisation is 44%, in favour of the majority spin."]}, "run_times": {"this_property": ["r²SCAN single point with band energies, 15 runs (10 atoms, 676 k-points, spin-polarised): from 13 s (bands at 434 k-points) to 46 s (bands at 320 k-points) on 16 vCPUs, summing to 8.3 min.", "BoltzTraP2, band interpolation and Boltzmann transport, 5 runs (10 atoms, 20 bands): from 6 s (77 irreducible k-points) to 85 s (2,604 irreducible k-points) on 4 vCPUs (AMD EPYC), summing to 2.1 min.", "Together these used 2.3 vCPU-hours."]}}